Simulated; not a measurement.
{"formula": "Cs2MnRhS4", "space_group": "C2/c", "property": "Bader charges", "method": {"name": "r²SCAN+rVV10, with Bader's analysis of the density", "program": "our DFT code", "known_error": "In our tests on over 100 crystals, our DFT code's and VASP's mean charges of an element differed by 0.01 e in the median, and by about 0.3 e at most, in perchlorates, where our DFT code's match a calculation with all the electrons."}, "notes": ["A Bader charge is not an oxidation state: in a salt it's usually smaller, and in an alloy it also counts how the atoms share the space.", "Our own script averages the atoms' charges, and gives any maximum of the density on a bond between two like atoms of a non-metal or metalloid to those atoms.", "The remaining notes are on the crystal's structure and ground state.", "r²SCAN+rVV10 can choose the wrong magnetic order, or give one to a crystal that really has none."], "caution": "The crystal's structure or ground state is in some doubt; see the notes after the results.", "structure": {"cell": {"a": 14.286, "b": 5.388, "c": 13.034, "beta": 117.7}, "sites": [["Cs", "8f", 0.1783, 0.2345, 0.0967], ["Mn", "4e", 0, 0.4831, 0.25], ["Rh", "4e", 0, 0.9852, 0.25], ["S", "8f", 0.0603, 0.2738, 0.6577], ["S", "8f", 0.1326, 0.246, 0.3694]], "relaxed_in": "r²SCAN+rVV10", "starting_structure": "a calculated one from the Alexandria database"}, "values": {"mean_charges_e": {"Cs": 0.82, "Mn": 1.1, "Rh": 0.37, "S": -0.78}, "mean_basin_volumes_Å3": {"Cs": 36.0, "Mn": 11.0, "Rh": 18.1, "S": 30.3}}, "ground_state": {"method": "r²SCAN+rVV10", "program": "our DFT code", "energy_above_hull_meV_per_atom": 126, "magnetic_order": "antiferromagnetic"}, "notes_on_the_results": {"notes": ["The remaining notes are on the crystal's structure and ground state.", "The crystal's relaxation began in space group Fddd with 16 atoms in the primitive cell, and didn't keep that symmetry.", "Against the structure on which the magnetic orders were first compared, the lowest one's relaxation strains the crystal by up to 5.6% and shifts atoms by up to 0.71 Å.", "Calculated moments can open a gap as narrow as this crystal's in one that is really a metal, as r²SCAN's do in TaSe₂, though a real gap may also be wider."]}, "run_times": {"this_property": ["Our DFT code, r²SCAN+rVV10 single point with Bader charges (32 atoms, 80 k-points, spin-polarised): 4.9 min on 16 vCPUs (Intel Xeon)."]}}